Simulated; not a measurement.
{"formula": "NbFeRh14", "space_group": "P4/mmm", "property": "magnetic ground state among collinear orders", "method": {"name": "r²SCAN", "program": "dft", "known_error": "On metals of V to Ni other than oxides and halides in our tests, it told rightly whether a magnet has a net moment or is an antiferromagnet in 82 of 96, made strong magnets' net moments 14% too large on average, and gave moments to 13 of 22 that have no magnetic order. Its competing phases and elements may have used any of our builds. Put on one zero, their energies agreed within 0.13 meV per atom in nine of ten, but about one magnetic run in fifty ended in another state."}, "notes": ["The moments are spins alone, and a site's is that within a sphere whose radius is about 0.4 of its atom's shortest bond.", "A label such as Rh5 counts that element's sites, in the structure's order.", "r²SCAN puts the magnetic metals Cr, Fe and Co too low in energy beside many of their compounds, so one that has been made can seem unstable, most of all where that element is among its competing phases.", "Plain r²SCAN's moments in the antiferromagnetic metals that we tested were about right where the measured ones are large, but 1 to 2 μB too high where those are about 2 μB or less. Plain r²SCAN also gives moments, small or large, to many metals that have no magnetic order."], "caution": "Some of these results are doubtful; see the notes after them.", "values": {"magnetic_order": "antiferromagnetic", "kind_of_order_is_decided_in_this_method": true, "net_moment_μB_per_formula_unit": 0.0, "site_moments_μB": {"Fe": [3.41, -3.41], "Rh5": [0.05, -0.05]}, "list_of_orders": [{"order": "the ground state's order (spins opposed in all of the Fe–Fe pairs at 5.40 Å and none at 7.63 Å)", "energy_meV_per_magnetic_atom": -49}, {"order": "spins opposed in half of the Fe–Fe pairs at 5.40 Å and all at 7.63 Å", "energy_meV_per_magnetic_atom": -18.7}, {"order": "parallel spins", "energy_meV_per_magnetic_atom": 0}, {"order": "spins opposed in all of the Fe–Fe pairs at 5.40 Å and all at 7.63 Å", "energy_meV_per_magnetic_atom": 10.3}]}, "structure": {"cell": {"a": 5.391, "c": 7.636}, "sites": [["Nb", "1a", 0, 0, 0], ["Fe", "1c", 0.5, 0.5, 0], ["Rh", "1b", 0, 0, 0.5], ["Rh", "1d", 0.5, 0.5, 0.5], ["Rh", "2e", 0, 0.5, 0.5], ["Rh", "2f", 0, 0.5, 0], ["Rh", "8r", 0.2511, 0.2511, 0.25]], "relaxed_in": "r²SCAN", "starting_structure": "a calculated one from the Alexandria database"}, "ground_state": {"method": "r²SCAN", "program": "dft", "energy_above_hull_meV_per_atom": 31}, "notes_on_the_results": {"notes": ["By their coarse meshes of k-points, the list's energies can be several meV off.", "Spins are opposed in all of the Fe–Fe pairs at 5.39 Å and in none at 7.63 Å. The spins form alternating (110) layers, 3.8 Å apart.", "This is the lowest state found from eight collinear starts. The list's distances and energies, per Fe, are from rougher runs with fewer k-points, on the structure relaxed from parallel spins. With the two compared states relaxed and with the full k-points, this state lies 57 meV per Fe below parallel spins. The list leaves out further states, from +19.6 up."]}}